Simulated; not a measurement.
{"formula": "HfTi3Ru2", "space_group": "P4/mmm", "property": "Bader charges", "method": {"name": "r²SCAN, with Bader's analysis of the density", "program": "our DFT code", "known_error": "In our tests on over 100 crystals, our DFT code's and VASP's mean charges of an element differed by 0.01 e in the median, and by about 0.3 e at most, in perchlorates, where our DFT code's match a calculation with all the electrons."}, "notes": ["Sites are numbered by element in the order of the structure's list, and are given only where an element's atoms differ by 0.05 e or more.", "A Bader charge is not an oxidation state: in a salt it's usually smaller, and in an alloy it also counts how the atoms share the space.", "Our own script averages the atoms' charges, and gives any maximum of the density on a bond between two like atoms of a non-metal or metalloid to those atoms.", "Electrons between the atoms, as in an electride, count as an atom's unless the density has a maximum there.", "The values leave out spin–orbit coupling."], "structure": {"cell": {"a": 3.089, "c": 10.08}, "sites": [["Hf", "1a", 0, 0, 0], ["Ti", "1d", 0.5, 0.5, 0.5], ["Ti", "2h", 0.5, 0.5, 0.1996], ["Ru", "2g", 0, 0, 0.3479]], "relaxed_in": "r²SCAN", "starting_structure": "a calculated one from the Alexandria database"}, "values": {"mean_charges_e": {"Hf": -0.24, "Ti": 1.14, "Ru": -1.59}, "charges_of_unlike_sites_e": {"Ti1": 1.43, "Ti2": 1.0}, "mean_basin_volumes_Å3": {"Hf": 21.9, "Ti": 10.9, "Ru": 20.8}}, "ground_state": {"method": "r²SCAN", "program": "our DFT code", "energy_above_hull_meV_per_atom": 49, "magnetic_order": "none"}, "run_times": {"this_property": ["Our DFT code, r²SCAN single point with Bader charges (6 atoms, 968 k-points): 34 s on 4 vCPUs (Intel Xeon)."]}}